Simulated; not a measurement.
{"formula": "Ba4Te3S", "space_group": "P2/c", "property": "band gap", "method": {"name": "HSE06, without phonons or spin–orbit coupling, but for the values that name the coupling", "program": "dft", "known_error": "In our tests on 150 semiconductors to which it gave 1 to 4 eV, HSE06 missed the measured gap by 0.3 eV on average, and was up to about 1 eV too narrow in ionic ones."}, "notes": ["The change that spin–orbit coupling makes to the gap is from HSE06 made self-consistent with it.", "In our tests on 16 gaps under 4 eV, HSE06 with the coupling was 0.2 eV narrower than measured on average, and it can be 1 eV narrower in an ionic crystal."], "structure": {"cell": {"a": 8.417, "b": 9.72, "c": 8.393, "beta": 109.52}, "sites": [["Ba", "4g", 0.2559, 0.1351, 0.0108], ["Ba", "4g", 0.2681, 0.3842, 0.4962], ["Te", "2e", 0, 0.1259, 0.25], ["Te", "2e", 0, 0.6237, 0.25], ["Te", "2f", 0.5, 0.8735, 0.25], ["S", "2f", 0.5, 0.3789, 0.25]], "relaxed_in": "r²SCAN+rVV10", "starting_structure": "a calculated one from the Alexandria database"}, "values": {"band_gap_eV": 2.32, "gap_type": "direct", "valence_top_at": "Γ", "conduction_bottom_at": "Γ", "least_direct_gap_eV": 2.32, "band_gap_with_spin_orbit_eV": 2.07, "least_direct_gap_with_spin_orbit_eV": 2.07}, "ground_state": {"method": "r²SCAN+rVV10", "program": "dft", "energy_above_hull_meV_per_atom": 31, "band_gap_eV": 1.9, "band_gap_with_spin_orbit_eV": 1.68, "magnetic_order": "none"}, "run_times": {"this_property": ["HSE06 single point with band energies (16 atoms, 20 k-points, bands at 6 k-points): 43 s on 32 vCPUs (AMD EPYC).", "HSE06 single point (16 atoms, 6 k-points): 14 s on 16 vCPUs (AMD EPYC).", "HSE06+SOC single point (16 atoms, 6 k-points): 86 s on 16 vCPUs (AMD EPYC).", "Together these used 50 vCPU-minutes."]}}